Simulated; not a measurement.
{"title": "A matched pair for the selective deposition of Mo: MoCp₂H₂, with AcOH as the inhibitor, on Mo(110) and on Si₃N₄", "precursor": "MoCp₂H₂ [bis(cyclopentadienyl)dihydridomolybdenum]", "inhibitor": "AcOH [acetic acid]", "co-reactant": "H₂ [hydrogen]", "series": ["Selective deposition: each precursor, after AcOH [acetic acid], on two surfaces. The first is bare Mo(110), and the second is amorphous Si₃N₄ with 4.3 NH₂ and 4.3 NH per nm²", "Selective deposition: MoCp₂H₂ [bis(cyclopentadienyl)dihydridomolybdenum], after each inhibitor, on two surfaces. The first is bare Mo(110), and the second is amorphous Si₃N₄ with 4.3 NH₂ and 4.3 NH per nm²"], "method": "Plane-wave PAW DFT, on periodic slabs. Learned potentials quenched any glass and proposed the poses and paths, and r²SCAN+rVV10 refined the lowest, so it gives the structures, bond lengths and charges. The other functionals' energies are single points on those structures, with hybrids only where the slab has a gap. A lower pose or path may exist, and only a few sorts of first reaction were searched. On a layer those were up to three sorts at what is left of the surface, and one attack on the inhibitor.", "known_errors": "Such calculations failed our test of whether they predict a measured selectivity. A kinetic rule, which we fixed beforehand, turned their energies into a call of growth on one surface, on the other, or with no selectivity. It was right for 22 of 50 published cases (44%), where always saying “no selectivity” is right for 25. Of the 25 selective cases it got 6 and had 3 backwards, and it called 9 of the other 25 selective. Where all the functionals agreed it was right for 19 of 38. On 24 further cases it got 11, as does that same guess. This tests the slabs, the energies and that rule together, and says nothing of any one energy's accuracy. The simpler comparisons of rates that are given here weren't tested themselves, and neither they nor the methods' agreement should be read as a forecast of whether or where a film grows. Each surface is one small, ideal patch, which is taken to stay as it is. A rate is that of the most reactive site that was found, however scarce, so a face with few such sites can seem as reactive as one with many. Steps, grain boundaries, dirt, later reactions, the precursor's decomposition in the gas and the growth of nuclei are left out, so a ratio of first steps' rates isn't a film's selectivity. This method's transition states missed our check against measurements: r²SCAN+rVV10 put 18 of 19, mostly of small molecules on silicon and metals, lower against the gas than experiments do, and was off by 0.38 eV on average (76% of their mean size, or 3.7 decades in a rate at 250 °C), and rev-vdW-DF2 by 0.30 eV (59%). A second check judged r²SCAN+rVV10's mean errors by pass marks that we fixed beforehand. Its measurements are mostly of small molecules, and its desorptions mostly of weakly bound ones, near 200 K. The 55 free-energy barriers to desorption from metals were 22% off, mostly too high, which passes, but is no better than guessing one value for all (rev-vdW-DF2 was 30% off, mostly too low, and misses). Without Au and Ag r²SCAN+rVV10's error is 32%, which would miss. The 31 on bare oxides and graphite were 18% off, which passes (rev-vdW-DF2 was 29% off, and misses). The 20 prefactors of desorption were 1.5 decades off, mostly too high, which only just passes, but is no better than guessing one value for all. The 16 free-energy barriers to a first reaction on metals were 26% off, mostly too low, which misses (rev-vdW-DF2 was 26% off, mostly too low, and misses). The 14 free-energy barriers to a layer's decomposition on metals were 51% off, mostly too high, which misses, and is no better than guessing one value for all (rev-vdW-DF2 was 50% off, and misses). The worst was four times too high, in a perfect layer that left its fragments no free site, and 3 more layers gave no value. The 10 chances that a precursor reacts at a collision were 4.2 decades off, too high in 8, which misses, and is no better than guessing one value for all (rev-vdW-DF2 was 4.0 decades off, too high in 8, and misses). About half of those references are our estimates from the dose that saturates a face, whereas the calculation is for its best site. The 12 chances that H₂ or CH₄ reacts at a collision with a metal were 1.6 decades off, too high in 12, which passes (rev-vdW-DF2 was 1.0 decades off, too high in 10, and passes). The 43 full layers' densities were 27% off, which misses. On metals the outcome was right for 42 of 43 molecules that react on heating, and 18 of 27 that leave whole, which misses. Another 5 of its slowest cases hadn't ended. No rate was checked for a precursor of Mo, Ru or Hf, on a native oxide, or for any precursor on a layer. The Si₃N₄ slab isn't in its lowest form. The values here count from the slab as it was prepared, unless they say otherwise.", "definitions": "Energies are electronic ones, in eV, with no zero-point term. A binding energy, a top and a reaction energy count from the surface and the molecule apart, and are negative where they lie lower. A reaction's top is its highest saddle, or what stands in for one, and its products may lie higher still. Its barrier is that top above the whole molecule's bound state, as it's given. No barrier was searched between that state and the gas or a path's start, so the desorption barrier is taken as the binding's size. A reaction's values are those of the site where its path was followed, and its product may lie lower at another. A table of the fastest reaction's rates takes each method's own fastest at each temperature. But on a layer each reaction's way in from the gas was followed too, and gives the top where it's the harder step. A layer's loss counts from the intact layer, with any co-reactant apart. It's that of one of the better-held molecules, so a weaker one may go sooner, and the last ones later. A method that has no value for it is given r²SCAN+rVV10's in the fates. Those and the uptakes are a freshly dosed layer's, before any co-reactant. A star marks what is bound to the surface, and ·H a molecule or ligand that has taken up a hydrogen.", "rates": {"about": "Rates are by transition-state theory, from each named method's energies on r²SCAN+rVV10's structures, with a value for each temperature. The spread is the range of the methods' logarithms. rev-vdW-DF2 and optB88-vdW are close kin, so their agreement shows little. Gases are ideal, with their translation, rigid rotation, symmetry number and spin. Calculated vibrations are r²SCAN+rVV10's harmonic ones, of the whole molecule and of the surface's light atoms that it engages. A small imaginary one counts as real, and any under 50 cm⁻¹ is raised to that. Estimated vibrations come from a rule of ours, which turns a gas's rigid motions into soft vibrations and is fitted to calculated ones, so their prefactors are only typical ones. On 919 calculated states, most of them outside that fit, it misses the free energy's thermal part by 12% on average (about 13-fold in a rate at 280 °C), and by far more with bulky ligands, so it's shifted to match a like calculated state where there is one. For a bulky precursor that is bonded or reacting on an insulator's layer, that shift instead comes from fits of ours to how tightly its structure is held, made on about 4,000 calculated states. With each face left out in turn, they miss those states' thermal part by 5% on average (about threefold in a rate at 250 °C). They're less sure in the most crowded states, and at a top that is no saddle. On a conductor's layer the same fits are used, and are less sure, since they were made on insulators. They're corrected there by half of their mean miss on the clean face, for that precursor or else for others. Every site is taken to cover 0.2 nm², to match the calculated one, to ignore its neighbours and to trap each molecule that strikes it while it's empty. Desorption follows from that by detailed balance. “At once” marks a constant over kT/h, about 10¹³ s⁻¹, where this theory fails and no spread is given. A reaction's rate is how fast an unreacted site is converted for good, if that were its only reaction. A product can fall back until its by-product leaves, or until a further step uses it up, which is assumed to take a second. Only the time that a site spends unreacted is counted, so a rate can exceed that step's. A layer's group that leaves as a molecule counts as lost only once it's in the gas. An H atom that splits off an arriving molecule on a metal is assumed not to return. The rate includes the wait for a molecule, so it can't exceed the collisions, and methods that all reach that limit may still differ on the barrier. Tunnelling, other conformers and a weakly bound molecule's free gliding are left out, so the spread isn't the whole error. These are single steps on an ideal face, and not rates of growth.", "celsius": [150, 250, 350], "pressures_Pa": {"precursor": 10, "inhibitor": 100, "co-reactant": 100}}, "surfaces": {"Mo(110)": {"is": "bare Mo(110)", "work_function_eV": {"r²SCAN+rVV10": 4.74}}, "Si₃N₄": {"is": "amorphous Si₃N₄ with 4.3 NH₂ and 4.3 NH per nm²", "note": "This is one patch of 1.2 nm² of one glass, whose sites differ from each other and from other patches'. Its top has tetrahedra that share an edge, which may be unusually reactive.", "slab's_band_edges_from_the_vacuum_eV": {"r²SCAN+rVV10": {"highest_filled": -4.53, "lowest_empty": -0.76}, "HSE06-D3(BJ)": {"highest_filled": -5.15, "lowest_empty": -0.75}}}}, "precursor_on_the_clean_surfaces": {"Mo(110)": {"cell": "1.12 nm², 64 atoms before the gas, 3×3 k-points and 510 eV", "doubts": ["Some of these results are doubtful; see the notes after them."], "whole_molecule": {"held_by": "4 bonds between its Mo and the face's Mo, 7 bonds between its C and the face's Mo and 2 bonds between its H and the face's Mo", "shortest_distances_Å": {"its Mo to the face's Mo": 2.64, "its C to the face's Mo": 2.18, "its H to the face's Mo": 1.93}, "its_most_stretched_bond": "Mo–C, by 85%", "bader_charge_of_the_bound_molecule_e": -1.65, "binding_energy_eV": {"r²SCAN+rVV10": -3.6, "rev-vdW-DF2": -3.22, "optB88-vdW": -3.04, "spread": "0.56 eV (16%)"}, "vibrations": "calculated", "desorption": {"log10_prefactor_per_second_at_250_C": 18.3, "log10_rate_constant_per_second": {"r²SCAN+rVV10": [-25.8, -17.3, -11.6], "rev-vdW-DF2": [-21.2, -13.6, -8.5], "optB88-vdW": [-19.2, -12.0, -7.1], "spread": [6.6, 5.3, 4.5]}}}, "fastest_reaction_by_r²SCAN+rVV10_at_250_C": {"equation": "MoCp₂H₂ → MoH(C₅H₅)₂* + H*", "doubts": ["Some of these results are doubtful; see the notes after them."], "sort": "scission of its Mo–H bond", "lengths_at_its_top_Å": {"Mo–H, parting": 1.85}, "bader_charge_of_the_gas's_atoms_at_its_end_e": -1.76, "top_eV": {"r²SCAN+rVV10": -3.27, "rev-vdW-DF2": -2.91, "optB88-vdW": -2.75, "spread": "0.52 eV (16%)"}, "reaction_energy_eV": {"r²SCAN+rVV10": -4.38, "rev-vdW-DF2": -3.92, "optB88-vdW": -3.73, "spread": "0.65 eV (15%)"}, "vibrations": "calculated", "log10_prefactor_per_second_at_250_C": 12.9, "notes_on_the_results": {"doubts": ["Another proposed path, which might be lower, came to nothing in DFT.", "Its saddle is very loose, or another motion's."]}}, "log10_rate_of_the_fastest_reaction_per_site_per_second": {"r²SCAN+rVV10": [4.2, 4.2, 4.1], "rev-vdW-DF2": [4.2, 4.2, 4.1], "optB88-vdW": [4.2, 4.2, 4.1], "spread": [0.0, 0.0, 0.0]}, "other_reactions": [{"equation": "MoCp₂H₂ → C₁₀H₁₁Mo* + H*, by C–H scission", "r²SCAN+rVV10": {"top_eV": -3.1, "reaction_energy_eV": -3.77}}], "notes_on_the_results": {"doubts": ["The bound molecule has a bond far longer than in the gas (Mo–C, by 85%), so it's only loosely called whole. Its binding, and the barriers that count from it, are those of a molecule that has already opened or partly come apart."]}}, "Si₃N₄": {"cell": "1.16 nm², 105 atoms before the gas, 1×1 k-points and 510 eV", "whole_molecule": {"held_by": "1 dihydrogen bond between its H and the face's H", "shortest_distances_Å": {"its H to the face's H": 1.98}, "bader_charge_of_the_bound_molecule_e": 0.03, "binding_energy_eV": {"r²SCAN+rVV10": -0.87, "rev-vdW-DF2": -0.76, "optB88-vdW": -0.96, "HSE06-D3(BJ)": -0.99, "ωB97M-V": -0.96, "spread": "0.23 eV (26%)"}, "vibrations": "calculated", "desorption": {"log10_prefactor_per_second_at_250_C": 17.2, "log10_rate_constant_per_second": {"r²SCAN+rVV10": [8.2, 9.9, 11.1], "rev-vdW-DF2": [9.5, 11.0, 11.9], "optB88-vdW": [7.1, 9.1, 10.4], "HSE06-D3(BJ)": [6.7, 8.7, 10.1], "ωB97M-V": [7.1, 9.1, 10.3], "spread": [2.8, 2.3, 1.8]}}}, "fastest_reaction_by_r²SCAN+rVV10_at_250_C": {"equation": "N–H* + MoCp₂H₂ → N–MoH₂(C₅H₅)* + CpH", "sort": "exchange of its C₅H₅ with the face's N–H", "lengths_at_its_top_Å": {"N–H, parting": 1.36, "H–C, forming": 1.33, "Mo–N, forming": 2.17}, "top_eV": {"r²SCAN+rVV10": 1.4, "rev-vdW-DF2": 1.36, "optB88-vdW": 1.12, "HSE06-D3(BJ)": 1.42, "ωB97M-V": 1.79, "spread": "0.67 eV (48%)"}, "reaction_energy_with_the_by_product_in_the_gas_eV": {"r²SCAN+rVV10": 1.8, "rev-vdW-DF2": 1.73, "optB88-vdW": 1.5, "HSE06-D3(BJ)": 1.7, "ωB97M-V": 1.82, "spread": "0.32 eV (18%)"}, "the_same_with_the_product_settled_to_a_lower_form_which_the_rates_do_not_use_eV": {"r²SCAN+rVV10": 1.36, "rev-vdW-DF2": 1.35, "optB88-vdW": 1.15, "HSE06-D3(BJ)": 1.21, "ωB97M-V": 1.31, "spread": "0.21 eV (15%)"}, "desorption_barrier_of_the_by_product_eV": {"r²SCAN+rVV10": 1.24, "rev-vdW-DF2": 1.16, "optB88-vdW": 1.24, "HSE06-D3(BJ)": 1.14, "ωB97M-V": 1.03, "spread": "0.21 eV (17%)"}, "vibrations": "calculated", "log10_prefactor_per_second_at_250_C": 11.7}, "log10_rate_of_the_fastest_reaction_per_site_per_second": {"r²SCAN+rVV10": [-17.6, -14.6, -12.5], "rev-vdW-DF2": [-17.1, -14.1, -12.1], "optB88-vdW": [-14.3, -11.9, -10.2], "HSE06-D3(BJ)": [-17.9, -14.8, -12.6], "ωB97M-V": [-22.2, -18.3, -15.6], "spread": [7.9, 6.4, 5.4]}, "other_reactions": [{"equation": "N–H* + MoCp₂H₂ → N–MoH(C₅H₅)₂* + H₂", "r²SCAN+rVV10": {"top_eV": 1.82, "reaction_energy_with_the_by_product_in_the_gas_eV": -0.03}}]}}, "inhibitor_on_the_clean_surfaces": {"Mo(110)": {"cell": "1.12 nm², 64 atoms before the gas, 3×3 k-points and 540 eV", "doubts": ["Some of these results are doubtful; see the notes after them."], "whole_molecule": {"held_by": "1 bond between its C and the face's Mo and 4 bonds between its O and the face's Mo", "shortest_distances_Å": {"its C to the face's Mo": 2.16, "its O to the face's Mo": 2.13}, "its_most_stretched_bond": "C–O, by 20%", "bader_charge_of_the_bound_molecule_e": -1.01, "binding_energy_eV": {"r²SCAN+rVV10": -1.94, "rev-vdW-DF2": -1.69, "optB88-vdW": -1.72, "spread": "0.25 eV (13%)"}, "vibrations": "calculated", "desorption": {"log10_prefactor_per_second_at_250_C": 18.7, "log10_rate_constant_per_second": {"r²SCAN+rVV10": [-4.0, 0.3, 3.3], "rev-vdW-DF2": [-1.0, 2.8, 5.3], "optB88-vdW": [-1.4, 2.5, 5.1], "spread": [3.0, 2.5, 2.0]}}}, "fastest_reaction_by_r²SCAN+rVV10_at_250_C": {"equation": "AcOH → C₂H₃O* + O* + H*, in which further bonds part too", "sort": "scission of its O–H bond", "lengths_at_its_top_Å": {"O–H, parting": 1.26}, "bader_charge_of_the_gas's_atoms_at_its_end_e": -2.68, "barrier_eV": {"r²SCAN+rVV10": 0.53, "rev-vdW-DF2": 0.48, "optB88-vdW": 0.53, "spread": "0.05 eV (9%)"}, "top_eV": {"r²SCAN+rVV10": -1.41, "rev-vdW-DF2": -1.21, "optB88-vdW": -1.19, "spread": "0.22 eV (16%)"}, "vibrations": "calculated", "log10_prefactor_per_second_at_250_C": 13.1, "notes_on_the_results": {"doubts": ["Bonds other than its own changed too, and the energies include that."]}}, "log10_rate_of_the_fastest_reaction_per_site_per_second": {"r²SCAN+rVV10": [5.5, 5.5, 5.4], "rev-vdW-DF2": [5.5, 5.5, 5.4], "optB88-vdW": [5.5, 5.5, 5.4], "spread": [0.0, 0.0, 0.0]}, "other_reactions": [{"equation": "AcOH → C₂H₃O₂* + H*, by C–H scission", "doubts": ["Some of these results are doubtful; see the notes after them."], "r²SCAN+rVV10": {"top_eV": -1.24}, "notes_on_the_results": {"doubts": ["Its reaction energy is that of a lower form of the product, to which no way was calculated."]}}], "notes_on_the_results": {"doubts": ["The bound molecule has a bond far longer than in the gas (C–O, by 20%), so it's only loosely called whole."]}}, "Si₃N₄": {"cell": "1.16 nm², 105 atoms before the gas, 1×1 k-points and 540 eV", "whole_molecule": {"held_by": "1 hydrogen bond between its H and the face's N and 2 hydrogen bonds between its O and the face's H", "shortest_distances_Å": {"its H to the face's N": 1.56, "its O to the face's H": 1.89}, "its_most_stretched_bond": "O–H, by 8%", "bader_charge_of_the_bound_molecule_e": -0.1, "binding_energy_eV": {"r²SCAN+rVV10": -1.02, "rev-vdW-DF2": -0.93, "optB88-vdW": -1.04, "HSE06-D3(BJ)": -1.05, "ωB97M-V": -0.95, "spread": "0.12 eV (12%)"}, "vibrations": "calculated", "desorption": {"log10_prefactor_per_second_at_250_C": 18.2, "log10_rate_constant_per_second": {"r²SCAN+rVV10": [6.9, 9.0, 10.5], "rev-vdW-DF2": [7.9, 9.9, 11.2], "optB88-vdW": [6.6, 8.9, 10.3], "HSE06-D3(BJ)": [6.5, 8.8, 10.3], "ωB97M-V": [7.8, 9.8, 11.1], "spread": [1.4, 1.1, 0.9]}}}, "fastest_reaction_by_r²SCAN+rVV10_at_250_C": {"equation": "NH₂* + AcOH → OAc* + NH₃", "doubts": ["Some of these results are doubtful; see the notes after them."], "sort": "condensation of its O–H with the face's N–H group", "lengths_at_its_top_Å": {"O–H, parting": 1.55, "H–N, forming": 1.07, "Si–O, forming": 2.17}, "barrier_eV": {"r²SCAN+rVV10": 0.77, "rev-vdW-DF2": 0.81, "optB88-vdW": 0.78, "HSE06-D3(BJ)": 0.86, "ωB97M-V": 0.78, "spread": "0.09 eV (12%)"}, "top_eV": {"r²SCAN+rVV10": -0.25, "rev-vdW-DF2": -0.13, "optB88-vdW": -0.26, "HSE06-D3(BJ)": -0.19, "ωB97M-V": -0.16, "spread": "0.13 eV (52%)"}, "reaction_energy_with_the_by_product_in_the_gas_eV": {"r²SCAN+rVV10": -0.68, "rev-vdW-DF2": -0.58, "optB88-vdW": -0.68, "HSE06-D3(BJ)": -0.63, "ωB97M-V": -0.69, "spread": "0.11 eV (16%)"}, "desorption_barrier_of_the_by_product_eV": {"rev-vdW-DF2": 0.28, "optB88-vdW": 0.34, "HSE06-D3(BJ)": 0.29, "ωB97M-V": 0.34}, "vibrations": "calculated and estimated", "log10_prefactor_per_second_at_250_C": 13.3, "notes_on_the_results": {"doubts": ["Its top has no imaginary vibration among the atoms that were moved, so it's very flat, or needs more of the face to move."]}}, "log10_rate_of_the_fastest_reaction_per_site_per_second": {"r²SCAN+rVV10": [2.4, 2.0, 1.7], "rev-vdW-DF2": [0.9, 0.8, 0.7], "optB88-vdW": [2.4, 2.0, 1.8], "HSE06-D3(BJ)": [1.6, 1.4, 1.2], "ωB97M-V": [1.6, 1.1, 1.0], "spread": [1.5, 1.2, 1.1]}, "other_reactions": [{"equation": "AcOH → OAc* + H*, by O–H scission, opening one of the face's Si–N bonds", "r²SCAN+rVV10": {"top_eV": -0.55}, "notes_on_the_results": {"doubts": ["At 250 °C its product mostly falls back."]}}]}}, "inhibitor_layers": {"Mo(110)": {"form": "a layer of C₂H₃O and O from AcOH, held by C–Mo and O–Mo bonds (AcOH → C₂H₃O* + O* + ½ H₂)", "doubts": ["Some of these results are doubtful; see the notes after them."], "molecules_in_the_cell": 6, "molecules_per_nm2": 3.9, "height_Å": 3.7, "bonds_to_the_face_of_its_largest_fragment": {"C–Mo": {"for_each_molecule": 2.8, "mean_Å": 2.27}, "O–Mo": {"for_each_molecule": 2.7, "mean_Å": 2.21}}, "share_of_the_face_hidden_from_above": 0.85, "widest_opening_from_above_Å": 1.7, "widest_opening_with_one_missing_Å": 2.7, "energy_of_adding_the_first_eV": {"r²SCAN+rVV10": -3.98, "rev-vdW-DF2": -3.7, "optB88-vdW": -3.73, "spread": "0.28 eV (7%)"}, "loss_by_heat": {"equation": "C₂H₃O* → CH₃* + CO*", "doubts": ["An acid's layer on a metal may also decompose by C–O or C–H scission, which wasn't searched, and so may go far sooner than this.", "Some of these results are doubtful; see the notes after them."], "vibrations": "calculated and estimated", "notes_on_the_results": {"doubts": ["By r²SCAN+rVV10 at 250 °C its product mostly falls back, so its rate of crossing is an upper limit on its decomposing by this path.", "In C₂H₃O* → CH₃* + CO* nothing was followed to the gas. Its products lie where the path ended, which may be far above their lowest places. So the molecule may decompose nearly as fast as it crosses that top."]}}, "loss_by_H₂": {"equation": "C₂H₃O* + H₂ → C₂H₄O + H*", "doubts": ["Some of these results are doubtful; see the notes after them."], "note": "In r²SCAN+rVV10 its top is crossed far faster than this, and the rate is set by the escape of what leaves.", "vibrations": "calculated", "notes_on_the_results": {"doubts": ["The layer is crowded, in that its weakest molecule gains 1.1 eV less than a lone one in r²SCAN+rVV10. Any one molecule's loss can relieve that, so a fast loss may only thin the layer."]}}, "notes_on_the_results": {"doubts": ["A lone molecule's first product reacted further as DFT relaxed it, and the layer is of what it became. In a crowded layer that might not happen."]}}, "Si₃N₄": {"form": "a layer of C₂H₃O₂ from AcOH, held by O–Si bonds, in place of some of the face's NH₂ (AcOH + NH₂* → C₂H₃O₂* + NH₃)", "molecules_in_the_cell": 5, "molecules_per_nm2": 4.3, "height_Å": 2.9, "bonds_to_the_face": {"O–Si": {"for_each_molecule": 1.0, "mean_Å": 1.67}}, "hydrogen_bonds": {"the face's N–H to its O": {"for_each_molecule": 0.6, "mean_Å": 2.16}}, "share_of_the_face_hidden_from_above": 0.73, "widest_opening_from_above_Å": 3.4, "widest_opening_with_one_missing_Å": 3.4, "face's_protons_left_in_the_cell": {"N–H": 5}, "energy_of_adding_the_first_eV": {"r²SCAN+rVV10": -0.74, "rev-vdW-DF2": -0.68, "optB88-vdW": -0.79, "HSE06-D3(BJ)": -0.7, "ωB97M-V": -0.77, "spread": "0.11 eV (15%)"}, "loss_by_heat": {"equation": "C₂H₃O₂* + H* → AcOH", "doubts": ["Some of these results are doubtful; see the notes after them."], "note": "In r²SCAN+rVV10 its top is crossed far faster than this, and the rate is set by the escape of what leaves.", "reaction_energy_with_the_by_product_adsorbed_eV": {"r²SCAN+rVV10": 1.95, "rev-vdW-DF2": 1.85, "optB88-vdW": 1.94, "HSE06-D3(BJ)": 1.97, "ωB97M-V": 2.05, "spread": "0.20 eV (10%)"}, "reaction_energy_with_the_by_product_in_the_gas_eV": {"r²SCAN+rVV10": 4.13, "rev-vdW-DF2": 3.84, "optB88-vdW": 4.05, "HSE06-D3(BJ)": 4.16, "ωB97M-V": 4.24, "spread": "0.40 eV (10%)"}, "vibrations": "calculated", "notes_on_the_results": {"doubts": ["One of its bonds parts where no saddle was located, so its saddle is that of another stage.", "Its saddle is very loose, or another motion's.", "The layer is crowded, in that its weakest molecule gains 0.3 eV less than a lone one in r²SCAN+rVV10. Any one molecule's loss can relieve that, so a fast loss may only thin the layer."]}}, "loss_by_H₂": {"equation": "C₂H₃O₂* + H₂ → AcOH + H*", "doubts": ["Some of these results are doubtful; see the notes after them."], "vibrations": "calculated", "notes_on_the_results": {"doubts": ["The layer is crowded, in that its weakest molecule gains 0.3 eV less than a lone one in r²SCAN+rVV10. Any one molecule's loss can relieve that, so a fast loss may only thin the layer."]}}}}, "precursor_on_a_full_layer": {"Mo(110)": {"note": "These take the layer as given, though r²SCAN+rVV10 doesn't show it to stay at 250 or 350 °C.", "cell": "1.54 nm², with 130 atoms in the slab and its layer, 2×2 k-points and a cutoff of 540 eV", "not_searched": ["No further reaction was searched, since in the learned potential the precursor reacts freely with the face itself."], "whole_molecule": {"held_by": "no bond or hydrogen bond, going by distances", "shortest_distances_Å": {"its H to the face's Mo": 3.18}, "height_of_its_Mo_above_the_undisturbed_layer's_highest_heavy_atom_Å": 2.4, "bader_charge_of_the_bound_molecule_e": 0.1, "binding_energy_eV": {"r²SCAN+rVV10": -0.84, "rev-vdW-DF2": -0.71, "optB88-vdW": -0.96, "spread": "0.25 eV (30%)"}, "vibrations": "estimated", "desorption": {"log10_prefactor_per_second_at_250_C": 17.0, "log10_rate_constant_per_second": {"r²SCAN+rVV10": [8.3, 10.0, 11.1], "rev-vdW-DF2": [10.0, 11.3, 12.2], "optB88-vdW": [6.9, 8.9, 10.2], "spread": [3.1, 2.4, 2.0]}}}, "fastest_reaction_by_r²SCAN+rVV10_at_250_C": {"equation": "MoCp₂H₂ → MoH(C₅H₅)₂* + H*", "doubts": ["Its way in between the inhibitors wasn't followed all the way from the gas, and may have a higher point.", "Some of these results are doubtful; see the notes after them."], "sort": "scission of its Mo–H bond", "lengths_at_its_top_Å": {"Mo–H, parting": 2.17}, "barrier_eV": {"r²SCAN+rVV10": 0.77, "rev-vdW-DF2": 0.88, "optB88-vdW": 0.85, "spread": "0.11 eV (14%)"}, "top_eV": {"r²SCAN+rVV10": -0.07, "rev-vdW-DF2": 0.17, "optB88-vdW": -0.11, "spread": "0.28 eV"}, "reaction_energy_eV": {"r²SCAN+rVV10": -0.51, "rev-vdW-DF2": -0.23, "optB88-vdW": -0.52, "spread": "0.29 eV (57%)"}, "vibrations": "estimated", "log10_prefactor_per_second_at_250_C": 13.0, "notes_on_the_results": {"doubts": ["By r²SCAN+rVV10 at 250 °C its H could return within a second, so its rate holds only if that H is carried off."]}}, "log10_rate_of_the_fastest_reaction_per_site_per_second": {"r²SCAN+rVV10": [1.3, 1.0, 0.9], "rev-vdW-DF2": [-1.6, -1.3, -1.1], "optB88-vdW": [1.7, 1.3, 1.1], "spread": [3.3, 2.6, 2.2]}}, "Si₃N₄": {"cell": "1.16 nm², with 125 atoms in the slab and its layer, 1×1 k-points and a cutoff of 540 eV", "whole_molecule": {"held_by": "no bond or hydrogen bond, going by distances", "shortest_distances_Å": {"its H to an inhibitor's O": 2.33}, "height_of_its_Mo_above_the_undisturbed_layer's_highest_heavy_atom_Å": 1.6, "bader_charge_of_the_bound_molecule_e": 0.01, "binding_energy_eV": {"r²SCAN+rVV10": -0.84, "rev-vdW-DF2": -0.75, "optB88-vdW": -1.03, "HSE06-D3(BJ)": -0.91, "spread": "0.28 eV (33%)"}, "vibrations": "estimated", "desorption": {"log10_prefactor_per_second_at_250_C": 17.0, "log10_rate_constant_per_second": {"r²SCAN+rVV10": [8.4, 10.1, 11.2], "rev-vdW-DF2": [9.4, 10.9, 11.9], "optB88-vdW": [6.0, 8.2, 9.6], "HSE06-D3(BJ)": [7.6, 9.4, 10.6], "spread": [3.4, 2.7, 2.3]}}}, "log10_rate_of_the_fastest_reaction_per_site_per_second": {"r²SCAN+rVV10": [-28.1, -22.8, -19.2], "rev-vdW-DF2": [-29.7, -24.1, -20.3], "optB88-vdW": [-25.1, -20.4, -17.2], "HSE06-D3(BJ)": [-29.9, -24.3, -20.4], "spread": [4.8, 3.9, 3.2]}, "other_reactions": [{"doubts": ["Its top is a structure with a sum of its reacting bonds' lengths held where, in DFT's own scan along that, the force on its spring changed sign.", "Some of these results are doubtful; see the notes after them."], "r²SCAN+rVV10": {"top_eV": 2.57, "reaction_energy_with_the_by_product_in_the_gas_eV": 2.28}, "notes_on_the_results": {"doubts": ["Its top is a constrained structure, and no saddle.", "Other bonds changed too, or an inhibitor was pushed up, and the energies include that."]}}, {"equation": "[C₂H₃O₂]* + MoCp₂H₂ → H* + [C₂H₃O₂]MoH(C₅H₅)₂, where the inhibitor's group is in square brackets", "doubts": ["Some of these results are doubtful; see the notes after them."], "r²SCAN+rVV10": {"reaction_energy_with_the_by_product_in_the_gas_eV": 1.16}, "notes_on_the_results": {"doubts": ["The surface without what leaves was built afresh from the undisturbed layer, which gave a lower form than the search's own. No path to that form was searched."]}}]}}, "precursor_on_a_layer_with_one_molecule_missing": {"Mo(110)": {"note": "These take the layer as given, though r²SCAN+rVV10 doesn't show it to stay at 250 or 350 °C.", "cell": "1.54 nm², with 123 atoms in the slab and its layer, 2×2 k-points and a cutoff of 540 eV", "doubts": ["Some of these results are doubtful; see the notes after them."], "whole_molecule": {"held_by": "bonding of its Mo to an inhibitor's O, bonding of its H to the face's Mo and bonding of its Mo to the face's Mo", "shortest_distances_Å": {"its H to the face's Mo": 1.9, "its Mo to an inhibitor's O": 2.1}, "height_of_its_Mo_above_the_undisturbed_layer's_highest_heavy_atom_Å": -0.4, "bader_charge_of_the_bound_molecule_e": 0.25, "binding_energy_eV": {"r²SCAN+rVV10": -1.05, "rev-vdW-DF2": -0.86, "optB88-vdW": -1.1, "spread": "0.24 eV (23%)"}, "vibrations": "estimated", "desorption": {"log10_prefactor_per_second_at_250_C": 16.8, "log10_rate_constant_per_second": {"r²SCAN+rVV10": [4.3, 6.7, 8.3], "rev-vdW-DF2": [6.6, 8.6, 9.9], "optB88-vdW": [3.7, 6.2, 7.9], "spread": [2.9, 2.4, 2.0]}}}, "fastest_reaction_by_r²SCAN+rVV10_at_250_C": {"equation": "MoCp₂H₂ → MoH(C₅H₅)₂* + H*", "doubts": ["Some of these results are doubtful; see the notes after them."], "sort": "scission of its Mo–H bond", "lengths_at_its_top_Å": {"Mo–H, parting": 2.31}, "barrier_eV": {"r²SCAN+rVV10": 0.5, "rev-vdW-DF2": 0.48, "optB88-vdW": 0.74, "spread": "0.26 eV (52%)"}, "reaction_energy_eV": {"r²SCAN+rVV10": -1.19, "rev-vdW-DF2": -0.97, "optB88-vdW": -0.91, "spread": "0.28 eV (24%)"}, "vibrations": "estimated", "log10_prefactor_per_second_at_250_C": 10.7, "notes_on_the_results": {"doubts": ["By r²SCAN+rVV10 at 250 °C its H could return within a second, so its rate holds only if that H is carried off.", "Its saddle wasn't followed down to the reactants and the products.", "Its own way in had a hump, which isn't counted, since in the learned potential another pose gets to the face more easily. No path between the two was searched.", "The search moved inhibitors by up to 1.9 Å across the face, and the energies include that. No barrier to those moves was calculated, so the layer may block more than this shows."]}}, "log10_rate_of_the_fastest_reaction_per_site_per_second": {"r²SCAN+rVV10": [4.0, 3.3, 2.5], "rev-vdW-DF2": [2.6, 1.7, 1.1], "optB88-vdW": [1.9, 1.6, 1.0], "spread": [2.1, 1.7, 1.5]}, "other_reactions": [{"equation": "MoCp₂H₂ → C₁₀H₁₁Mo* + H*, by C–H scission", "doubts": ["Its product was made from a whole precursor that had reached the metal, by moving one H atom, and no path to that form was searched.", "Some of these results are doubtful; see the notes after them."], "r²SCAN+rVV10": {"reaction_energy_eV": -1.27}, "notes_on_the_results": {"doubts": ["The search took the layer to a lower form. Relaxed alone in r²SCAN+rVV10, it lies 0.08 eV lower for the products on the surface, and that energy counts from it. No barrier to the layer's change was calculated.", "The search moved inhibitors by up to 1.8 Å across the face, and the energies include that. No barrier to those moves was calculated, so the layer may block more than this shows."]}}], "notes_on_the_results": {"doubts": ["The search took the layer to a lower form. Relaxed alone in r²SCAN+rVV10, it lies 0.14 eV lower for the bound precursor, and that energy counts from it. No barrier to the layer's change was calculated."]}}, "Si₃N₄": {"cell": "1.16 nm², with 121 atoms in the slab and its layer, 1×1 k-points and a cutoff of 540 eV", "whole_molecule": {"held_by": "no bond or hydrogen bond, going by distances", "shortest_distances_Å": {"its H to an inhibitor's O": 2.46}, "height_of_its_Mo_above_the_undisturbed_layer's_highest_heavy_atom_Å": 0.9, "bader_charge_of_the_bound_molecule_e": 0.02, "binding_energy_eV": {"r²SCAN+rVV10": -0.87, "rev-vdW-DF2": -0.76, "optB88-vdW": -1.04, "HSE06-D3(BJ)": -0.91, "ωB97M-V": -1.01, "spread": "0.28 eV (32%)"}, "vibrations": "estimated", "desorption": {"log10_prefactor_per_second_at_250_C": 17.0, "log10_rate_constant_per_second": {"r²SCAN+rVV10": [8.0, 9.7, 10.9], "rev-vdW-DF2": [9.3, 10.8, 11.8], "optB88-vdW": [5.9, 8.1, 9.5], "HSE06-D3(BJ)": [7.5, 9.3, 10.5], "ωB97M-V": [6.3, 8.4, 9.8], "spread": [3.4, 2.7, 2.3]}}}, "fastest_reaction_by_r²SCAN+rVV10_at_250_C": {"equation": "[C₂H₃O₂]* + MoCp₂H₂ → H* + [C₂H₃O₂]MoH(C₅H₅)₂, where the inhibitor's group is in square brackets", "doubts": ["Its way in between the inhibitors wasn't followed all the way from the gas, and may have a higher point.", "Some of these results are doubtful; see the notes after them."], "sort": "an attack at the O that anchors the inhibitor, with a ligand going to the face's Si", "lengths_at_its_top_Å": {"Mo–H, parting": 2.4, "O–Si, parting": 2.03, "Mo–O, forming": 2.71, "H–Si, forming": 1.53}, "barrier_eV": {"r²SCAN+rVV10": 3.13, "rev-vdW-DF2": 3.08, "optB88-vdW": 3.05, "HSE06-D3(BJ)": 3.12, "ωB97M-V": 3.16, "spread": "0.11 eV (4%)"}, "reaction_energy_with_the_by_product_in_the_gas_eV": {"r²SCAN+rVV10": 1.08, "rev-vdW-DF2": 0.98, "optB88-vdW": 1.01, "HSE06-D3(BJ)": 1.23, "ωB97M-V": 1.2, "spread": "0.25 eV (23%)"}, "vibrations": "estimated", "log10_prefactor_per_second_at_250_C": 11.1, "notes_on_the_results": {"doubts": ["Its saddle wasn't followed down to the reactants and the products.", "The surface without what leaves was built afresh from the undisturbed layer, which gave a lower form than the search's own. No path to that form was searched."]}}, "log10_rate_of_the_fastest_reaction_per_site_per_second": {"rev-vdW-DF2": [-30.6, -25.2, -21.4], "optB88-vdW": [-26.9, -22.2, -18.9], "HSE06-D3(BJ)": [-29.4, -24.2, -20.6], "ωB97M-V": [-28.7, -23.6, -20.1]}, "other_reactions": [{"equation": "N–H* + MoCp₂H₂ → N–MoH₂(C₅H₅)* + CpH", "r²SCAN+rVV10": {"reaction_energy_with_the_by_product_in_the_gas_eV": 2.38}}, {"equation": "N–H* + MoCp₂H₂ → N–MoH(C₅H₅)₂* + H₂, at another place", "r²SCAN+rVV10": {"reaction_energy_with_the_by_product_in_the_gas_eV": 1.11}}]}}}